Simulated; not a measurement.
{"formula": "HfCoAs", "space_group": "F-43m", "property": "band gap", "method": {"name": "HSE06, without phonons or spin–orbit coupling, but for the values that name the coupling", "program": "dft", "known_error": "In our tests on eight compounds of Cr, Fe, Co or Ni without moments, HSE06's gap was always wider than the measured one, by 0.5 to 2.3 eV, about as much as it lay above plain r²SCAN's."}, "notes": ["HSE06's band edges were sought on its k-mesh, at points where the ground state's bands lie at or near their edges, and where its own levels pointed to a narrower gap. So a place that symmetry doesn't fix is usually taken from those bands, and is only rough.", "The change that spin–orbit coupling makes to the gap is from HSE06 made self-consistent with it.", "Coordinates of k are in the reciprocal axes of the conventional cell."], "values": {"band_gap_eV": 1.8, "gap_type": "indirect", "valence_top_at": "Γ", "conduction_bottom_at": "near k = (0.57, 0, 0)", "least_direct_gap_eV": 2.35, "least_direct_gap_at": "near k = (0.16, 0.05, 0.01)", "band_gap_with_spin_orbit_eV": 1.75, "least_direct_gap_with_spin_orbit_eV": 2.32}, "structure": {"cell": {"a": 5.769}, "sites": [["Hf", "4a", 0, 0, 0], ["Co", "4c", 0.25, 0.25, 0.25], ["As", "4b", 0.5, 0.5, 0.5]], "relaxed_in": "r²SCAN", "starting_structure": "a calculated one from the Alexandria database"}, "ground_state": {"method": "r²SCAN", "program": "dft", "energy_above_hull_meV_per_atom": 0, "band_gap_eV": 1.47, "band_gap_with_spin_orbit_eV": 1.47, "magnetic_order": "none"}, "run_times": {"this_property": ["HSE06 single point with band energies, 2 runs (3 atoms): 9 s (4×4×4 k-mesh, bands at 2 k-points) and 19 s (7×7×7 k-mesh, bands at 5 k-points) on 16 vCPUs (AMD EPYC).", "HSE06+SOC single point with band energies (3 atoms, 4×4×4 k-mesh, bands at 2 k-points): 34 s on 16 vCPUs (AMD EPYC).", "Together these used 17 vCPU-minutes."]}}